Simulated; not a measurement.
{"formula": "MoSe2", "space_group": "P6_3/mmc", "property": "a dopant's or impurity's charge states, levels and formation energy", "of": {"defect": "Rh on Mo's site"}, "series": ["Guests on Mo's site in MoSe2 (P6_3/mmc)", "Rh on Mo's site in different crystals"], "results": {"r²SCAN+rVV10": {"method": {"name": "r²SCAN+rVV10 supercell at one k-point, searched from several starting structures in PBEsol, corrected for its size, and set against HSE06's band edges, with the energies of the states that are stable or nearly so from a larger supercell of 114 atoms at four k-points", "program": "VASP 6.6.1 for the supercells and the alignment of the band edges, and our DFT code for the host's permittivities, gap in HSE06 and competing phases, with our own scripts for the search, the relaxations and the size correction", "known_error": "As it's run here, against 33 measured levels of 4d and 5d metals on a site (21 in Si or Ge), this method was 0.18 eV off on average, or 14% of the gap (35% at worst), and mostly too high, where guessing mid-gap is 26% off. Any that it didn't find in the gap (5) count as at its edge. That passed our mark. The tests of the method as it's run here weren't blind: the calculation, and our rules for which values count, were refined after results on those cases had been seen, though nothing was fitted to them. Formation energies were checked only for 8 interstitial 3d metals in Si, and were 0.43 eV (16%) from measured ones on average, and mostly too low.", "formation_energies": "They are VASP's, all shifted by under 0.01 eV, which is our DFT code's difference from it on single points at a charge of 0, each with its own elements. That is because VASP's PAW files here are lighter."}, "values": {"host_band_gap_in_HSE06_eV": 1.39, "stable_charges": [1, 0, -1, -2], "further_charges_may_be_stable": true, "transition_levels": [{"charges": "+1/0", "above_valence_band_eV": 0.55, "below_conduction_band_eV": 0.84}, {"charges": "0/-1", "above_valence_band_eV": 0.98, "below_conduction_band_eV": 0.41}, {"charges": "-1/-2", "above_valence_band_eV": 1.2, "below_conduction_band_eV": 0.19}], "formation_energy_with_fermi_level_at_valence_band_top_eV": {"+1": 1.77, "0": 2.32, "-1": 3.3, "-2": 4.5}, "formation_energy_with_fermi_level_in_mid_gap_eV": 2.32, "growth_for_these_energies": {"favours_the_defect": "most", "chemical_potentials_from_elements_at_0_K_eV": {"Rh": -0.5, "Mo": -1.19}, "in_equilibrium_with": ["solid RhSe₂ from the Materials Project"]}, "unpaired_electrons": {"+1": null, "0": 1, "-1": 0, "-2": 1}, "capture_of_a_carrier": {"check_of_the_relaxation_energy": {"method": "r²SCAN+rVV10 in VASP, on its own structures, corrected for each cell's size", "in_the_first_supercell_at_one_k_point_eV": 0.07, "in_114_atoms_with_four_k_points_eV": 0.05}, "charge_before": 1, "captures": "electron", "zero_phonon_line_eV": 0.84, "relaxation_energy_eV": 0.07, "mean_phonon_energy_meV": null, "huang_rhys_factor": null, "classical_barrier_to_nonradiative_capture_eV": null, "emission_peak_if_radiative_eV": 0.78, "emission_width_at_300_K_eV": 0.14}}, "bader_charges": {"method": "Bader's partition of r²SCAN+rVV10's density in our DFT code, on VASP's structures and spins, in units of e. They are usually much smaller than formal charges.", "by_the_cell's_charge": {"+2": {"guest": 0.18, "atom_that_it_replaces": 1.07, "nearest_neighbours": [{"element": "Se", "count": 6, "mean_charge": -0.31, "in_the_perfect_crystal": -0.53}]}, "+1": {"guest": 0.16, "atom_that_it_replaces": 1.07, "nearest_neighbours": [{"element": "Se", "count": 6, "mean_charge": -0.34, "in_the_perfect_crystal": -0.53}]}, "0": {"guest": 0.18, "atom_that_it_replaces": 1.07, "nearest_neighbours": [{"element": "Se", "count": 6, "mean_charge": -0.38, "in_the_perfect_crystal": -0.53}]}, "−1": {"guest": 0.11, "atom_that_it_replaces": 1.07, "nearest_neighbours": [{"element": "Mo", "count": 1, "mean_charge": 1.07, "in_the_perfect_crystal": 1.07}, {"element": "Se", "count": 5, "mean_charge": -0.43, "in_the_perfect_crystal": -0.53}]}, "−2": {"guest": 0.12, "atom_that_it_replaces": 1.07, "nearest_neighbours": [{"element": "Mo", "count": 2, "mean_charge": 1.07, "in_the_perfect_crystal": 1.07}, {"element": "Se", "count": 5, "mean_charge": -0.47, "in_the_perfect_crystal": -0.53}]}}}, "second_code": {"method": "Our DFT code repeated the stable states in r²SCAN+rVV10 as single points on VASP's structures and spins, with its own PAW files and its own energies of the elements. It then searched each for a lower electronic state, with the spin free and the atoms held. The structures, the band edges, any change in a larger supercell and any hydrogen-like estimate are taken from the first calculation, so those aren't checked.", "levels_above_valence_band": {"(+1/0)": {"VASP_eV": 0.55, "dft_eV": 0.56, "difference_as_percent_of_the_gap": 0.4}, "(0/−1)": {"VASP_eV": 0.98, "dft_eV": 1.0, "difference_as_percent_of_the_gap": 1.2}, "(−1/−2)": {"VASP_eV": 1.2, "dft_eV": 1.2, "difference_as_percent_of_the_gap": -0.1}}, "formation_energy_from_the_elements_in_mid_gap": {"VASP_eV": 3.02, "dft_eV": 3.02, "difference_as_percent": 0.1}, "search_by_charge": {"+2": "It found no state more than 0.05 eV lower.", "+1": "It found no state more than 0.05 eV lower.", "0": "It found no state more than 0.05 eV lower.", "−1": "It found no state more than 0.05 eV lower.", "−2": "It found no state more than 0.05 eV lower."}}, "g0w0": {"method": "Our DFT code ran G₀W₀ from r²SCAN, without spin–orbit coupling, on the host's own cell, with a k-mesh of 5×5×2, and on the defect's closed shells, with the supercell's 54 sites and one k-point. A closed shell's quasiparticle gives the level with the atoms held, and our own code corrects that for the cell's size, taking its charge as a point. It also adds the change that treating the layers as dielectric slabs makes to r²SCAN+rVV10's level in that cell. VASP's energy of the relaxation that follows is added where an electron leaves, and subtracted where one arrives. A level that takes several electrons at once is the mean of its steps. These levels weren't converged in the cell's size or checked against measurements, and a d or f level can depend strongly on the functional from which G₀W₀ starts.", "host's_gap_eV": 1.3, "levels": {"(+1/0)": {"r²SCAN+rVV10's_level_as_percent_of_HSE06's_gap": 39, "G₀W₀'s_level_above_its_valence_band_eV": 0.46, "as_percent_of_its_gap": 36, "steps": [{"from_charge": 1, "to_charge": 0, "G₀W₀'s_level_with_the_atoms_held_eV": 0.62, "r²SCAN+rVV10's_relaxation_energy_eV": 0.07, "change_in_a_larger_supercell_eV": -0.09}]}, "(0/−1)": {"r²SCAN+rVV10's_level_as_percent_of_HSE06's_gap": 70, "G₀W₀'s_level_above_its_valence_band_eV": 0.97, "as_percent_of_its_gap": 74, "steps": [{"from_charge": -1, "to_charge": 0, "G₀W₀'s_level_with_the_atoms_held_eV": 0.65, "r²SCAN+rVV10's_relaxation_energy_eV": 0.31, "change_in_a_larger_supercell_eV": 0.01}]}, "(−1/−2)": {"r²SCAN+rVV10's_level_as_percent_of_HSE06's_gap": 86, "G₀W₀'s_level_above_its_valence_band_eV": 1.25, "as_percent_of_its_gap": 96, "steps": [{"from_charge": -1, "to_charge": -2, "G₀W₀'s_level_with_the_atoms_held_eV": 1.43, "r²SCAN+rVV10's_relaxation_energy_eV": 0.08, "change_in_a_larger_supercell_eV": -0.1}]}}}}, "HSE06": {"method": {"name": "HSE06 supercell at one k-point, with the atoms relaxed from where r²SCAN+rVV10 left them after a search in PBEsol, and corrected for its size, with r²SCAN+rVV10's changes of energy in a larger supercell of 114 atoms at four k-points", "program": "Our DFT code, after the semilocal runs in VASP 6.6.1, with our own scripts for the search, the relaxations and the size correction", "known_error": "As it's run here, against 33 measured levels of 4d and 5d metals on a site (21 in Si or Ge), this method was 0.12 eV off on average, or 10% of the gap (32% at worst), and mostly too high, where guessing mid-gap is 26% off. Any that it didn't find in the gap (6) count as at its edge. That passed our mark. The tests of the method as it's run here weren't blind: the calculation, and our rules for which values count, were refined after results on those cases had been seen, though nothing was fitted to them."}, "values": {"host_band_gap_eV": 1.41, "stable_charges": [1, 0, -1, -2], "further_charges_may_be_stable": true, "transition_levels": [{"charges": "+1/0", "above_valence_band_eV": 0.47, "below_conduction_band_eV": 0.94}, {"charges": "0/-1", "above_valence_band_eV": 0.86, "below_conduction_band_eV": 0.56}, {"charges": "-1/-2", "above_valence_band_eV": 1.2, "below_conduction_band_eV": 0.21}]}}, "DD-RSH-CAM": {"method": {"name": "DD-RSH-CAM supercell at one k-point, with the atoms relaxed from where r²SCAN+rVV10 left them after a search in PBEsol, and corrected for its size, with r²SCAN+rVV10's changes of energy in a larger supercell of 114 atoms at four k-points", "program": "Our DFT code, after the semilocal runs in VASP 6.6.1, with our own scripts for the search, the relaxations and the size correction", "known_error": "As it's run here, against 31 measured levels of 4d and 5d metals on a site (21 in Si or Ge), this method was 0.17 eV off on average, or 13% of the gap (32% at worst), and mostly too high, where guessing mid-gap is 25% off. Any that it didn't find in the gap (6) count as at its edge. That passed our mark. It gave no value for 2 more. The tests of the method as it's run here weren't blind: the calculation, and our rules for which values count, were refined after results on those cases had been seen, though nothing was fitted to them."}, "values": {"host_band_gap_eV": 1.38, "stable_charges": [1, 0, -1, -2], "further_charges_may_be_stable": true, "transition_levels": [{"charges": "+1/0", "above_valence_band_eV": 0.41, "below_conduction_band_eV": 0.97}, {"charges": "0/-1", "above_valence_band_eV": 0.81, "below_conduction_band_eV": 0.57}, {"charges": "-1/-2", "above_valence_band_eV": 1.19, "below_conduction_band_eV": 0.19}]}}}, "formation_energy_from_the_elements_in_mid_gap": {"about": "The guest comes from its element at 0 K, and any atom that it replaces returns to its own, so no compound limits their chemical potentials. The Fermi level is in the middle of HSE06's gap, and each method has its own lowest charge there. The elements have r²SCAN's structures and magnetic orders in each method, but for weak moments and moves worth under 0.05 eV, and any change that r²SCAN found in a larger supercell is added in each. Unless it's noted otherwise, the r²SCAN and rev-vdW-DF2 values are VASP's, shifted by our DFT code's difference from it on single points in r²SCAN. The HSE06 value comes from the same code and supercells as its levels, with no dispersion forces. The rev-vdW-DF2 value comes from single points in VASP on r²SCAN's structures and spins, at each charge within 0.5 eV of the lowest in r²SCAN. HSE06's and rev-vdW-DF2's formation energies haven't been checked against measurements. HSE06's value rests on elemental Mo and Rh, and a hybrid is poorly suited to a metal with partly filled d bands.", "r²SCAN+rVV10": {"program": "VASP, shifted towards our DFT code", "charge": 0, "energy_eV": 3.02}, "HSE06": {"program": "our DFT code", "charge": 0, "energy_eV": 2.73, "by_charge_with_fermi_level_at_valence_band_top_eV": {"+1": 2.26, "0": 2.73, "−1": 3.59, "−2": 4.79}}, "rev-vdW-DF2": {"program": "VASP, shifted towards our DFT code", "charge": 0, "energy_eV": 2.91}, "agreement": {"on_the_sign": "they agree", "spread_eV": 0.29, "spread_as_percent_of_the_mean_size": 10}}, "explaining_quantities": {"about": "These are for the first supercell, and the charges that came out stable, except those whose energy is only an estimate. Each functional relaxes from the last one's structure, and stops once it's predicted to gain under 8 meV more (16 in r²SCAN, after its first step), so distances may be a few hundredths of an Å off its own minimum, or still the last one's. One k-point can split bonds that should be equal, by as much as 6% for a soft centre in a narrow gap, and so a splitting of that size doesn't show a real distortion. A guest's move off its site may be false too. Orbitals are Kohn–Sham ones at the supercell's one k-point, which misses the band edges, and count from that functional's own valence-band top with no correction for the cell's charge, so they aren't transition levels. The nearest atoms needn't all be bonded.", "host_band_edges_on_r²SCAN+rVV10's_structure_with_the_mean_potentials_aligned": {"r²SCAN+rVV10": {"valence_band_top_eV": 0.0, "conduction_band_bottom_eV": 0.98}, "HSE06": {"valence_band_top_eV": -0.24, "conduction_band_bottom_eV": 1.15}}, "host_static_permittivity_in_r²SCAN_principal_values": [6.8, 16.4, 16.4], "r²SCAN+rVV10": {"moments_and_shares": "within VASP's atomic spheres", "nearest_atoms_of_the_replaced_atom_Å": {"Se": [2.52, 2.52, 2.53, 2.53, 2.53, 2.53]}, "by_charge": {"+2": {"is_settled": false, "no_atom_moved_in_this_functional": true, "nearest_atoms_Å": {"Se": [2.46, 2.46, 2.51, 2.52, 2.52, 2.52]}, "guest_off_its_site_Å": 0.21, "largest_move_of_a_host_atom_Å": 0.11, "the_cell's_moment_μB": 1, "moment_on_the_guest_μB": 0.08, "highest_filled_orbital": {"eV": -0.27, "percent_on_the_guest": 1}, "lowest_empty_orbital": {"eV": -0.08, "percent_on_the_guest": 11}}, "+1": {"is_settled": false, "no_atom_moved_in_this_functional": true, "nearest_atoms_Å": {"Se": [2.44, 2.44, 2.52, 2.52, 2.52, 2.53]}, "guest_off_its_site_Å": 0.3, "largest_move_of_a_host_atom_Å": 0.16, "the_cell's_moment_μB": 0, "highest_filled_orbital": {"eV": -0.18, "percent_on_the_guest": 7}, "lowest_empty_orbital": {"eV": 0.38, "percent_on_the_guest": 16}}, "0": {"no_atom_moved_in_this_functional": true, "nearest_atoms_Å": {"Se": [2.45, 2.45, 2.51, 2.51, 2.51, 2.51]}, "guest_off_its_site_Å": 0.29, "largest_move_of_a_host_atom_Å": 0.16, "the_cell's_moment_μB": 1, "moment_on_the_guest_μB": 0.15, "highest_filled_orbital": {"eV": 0.45, "percent_on_the_guest": 15}, "lowest_empty_orbital": {"eV": 0.8, "percent_on_the_guest": 17}}, "-1": {"no_atom_moved_in_this_functional": true, "nearest_atoms_Å": {"Se": [2.4, 2.42, 2.44, 2.48, 2.55], "Mo": [2.84, 2.98]}, "guest_off_its_site_Å": 0.6, "largest_move_of_a_host_atom_Å": 0.34, "the_cell's_moment_μB": 0, "highest_filled_orbital": {"eV": 0.45, "percent_on_the_guest": 13}, "lowest_empty_orbital": {"eV": 1.0, "percent_on_the_guest": 15}}, "-2": {"no_atom_moved_in_this_functional": true, "nearest_atoms_Å": {"Se": [2.41, 2.41, 2.44, 2.45, 2.55], "Mo": [2.83, 2.91]}, "guest_off_its_site_Å": 0.64, "largest_move_of_a_host_atom_Å": 0.36, "the_cell's_moment_μB": 1, "moment_on_the_guest_μB": 0.14, "highest_filled_orbital": {"eV": 0.89, "percent_on_the_guest": 14}, "lowest_empty_orbital": {"eV": 1.19, "percent_on_the_guest": 9}}}}, "HSE06": {"moments_and_shares": "Hirshfeld's and Voronoi's, in our DFT code", "nearest_atoms_of_the_replaced_atom_Å": {"Se": [2.51, 2.51, 2.51, 2.51, 2.52, 2.52]}, "by_charge": {"+2": {"is_settled": false, "nearest_atoms_Å": {"Se": [2.45, 2.45, 2.5, 2.5, 2.51, 2.51]}, "guest_off_its_site_Å": 0.2, "largest_move_of_a_host_atom_Å": 0.11, "the_cell's_moment_μB": 1, "moment_on_the_guest_μB": 0.08, "highest_filled_orbital": {"eV": -0.27, "percent_on_the_guest": 0}, "lowest_empty_orbital": {"eV": 0.22, "percent_on_the_guest": 9}}, "+1": {"nearest_atoms_Å": {"Se": [2.43, 2.43, 2.5, 2.5, 2.51, 2.51]}, "guest_off_its_site_Å": 0.29, "largest_move_of_a_host_atom_Å": 0.16, "the_cell's_moment_μB": 0, "highest_filled_orbital": {"eV": -0.28, "percent_on_the_guest": 2}, "lowest_empty_orbital": {"eV": 0.75, "percent_on_the_guest": 12}}, "0": {"nearest_atoms_Å": {"Se": [2.44, 2.44, 2.49, 2.49, 2.49, 2.49]}, "guest_off_its_site_Å": 0.28, "largest_move_of_a_host_atom_Å": 0.16, "the_cell's_moment_μB": 1, "moment_on_the_guest_μB": 0.12, "highest_filled_orbital": {"eV": 0.35, "percent_on_the_guest": 11}, "lowest_empty_orbital": {"eV": 1.24, "percent_on_the_guest": 12}}, "-1": {"nearest_atoms_Å": {"Se": [2.45, 2.45, 2.45, 2.45, 2.51, 2.52]}, "guest_off_its_site_Å": 0.27, "largest_move_of_a_host_atom_Å": 0.21, "the_cell's_moment_μB": 0, "highest_filled_orbital": {"eV": 0.59, "percent_on_the_guest": 8}, "lowest_empty_orbital": {"eV": 1.61, "percent_on_the_guest": 9}}, "-2": {"nearest_atoms_Å": {"Se": [2.38, 2.4, 2.43, 2.44, 2.55], "Mo": [2.83, 2.91]}, "guest_off_its_site_Å": 0.65, "largest_move_of_a_host_atom_Å": 0.37, "the_cell's_moment_μB": 1, "moment_on_the_guest_μB": 0.14, "highest_filled_orbital": {"eV": 0.84, "percent_on_the_guest": 10}, "lowest_empty_orbital": {"eV": 1.62, "percent_on_the_guest": 0}}}}, "DD-RSH-CAM": {"moments_and_shares": "Hirshfeld's and Voronoi's, in our DFT code", "nearest_atoms_of_the_replaced_atom_Å": {"Se": [2.51, 2.51, 2.52, 2.52, 2.52, 2.52]}, "by_charge": {"+2": {"is_settled": false, "nearest_atoms_Å": {"Se": [2.45, 2.45, 2.5, 2.5, 2.5, 2.51]}, "guest_off_its_site_Å": 0.2, "largest_move_of_a_host_atom_Å": 0.11, "the_cell's_moment_μB": 1, "moment_on_the_guest_μB": 0.07, "highest_filled_orbital": {"eV": -0.26, "percent_on_the_guest": 1}, "lowest_empty_orbital": {"eV": 0.26, "percent_on_the_guest": 9}}, "+1": {"nearest_atoms_Å": {"Se": [2.43, 2.43, 2.5, 2.5, 2.51, 2.51]}, "guest_off_its_site_Å": 0.29, "largest_move_of_a_host_atom_Å": 0.16, "the_cell's_moment_μB": 0, "highest_filled_orbital": {"eV": -0.26, "percent_on_the_guest": 2}, "lowest_empty_orbital": {"eV": 0.74, "percent_on_the_guest": 11}}, "0": {"nearest_atoms_Å": {"Se": [2.44, 2.44, 2.49, 2.49, 2.49, 2.49]}, "guest_off_its_site_Å": 0.27, "largest_move_of_a_host_atom_Å": 0.16, "the_cell's_moment_μB": 1, "moment_on_the_guest_μB": 0.12, "highest_filled_orbital": {"eV": 0.29, "percent_on_the_guest": 10}, "lowest_empty_orbital": {"eV": 1.21, "percent_on_the_guest": 11}}, "-1": {"nearest_atoms_Å": {"Se": [2.44, 2.45, 2.46, 2.46, 2.51, 2.52]}, "guest_off_its_site_Å": 0.28, "largest_move_of_a_host_atom_Å": 0.21, "the_cell's_moment_μB": 0, "highest_filled_orbital": {"eV": 0.51, "percent_on_the_guest": 7}, "lowest_empty_orbital": {"eV": 1.57, "percent_on_the_guest": 9}}, "-2": {"nearest_atoms_Å": {"Se": [2.39, 2.4, 2.43, 2.44, 2.54], "Mo": [2.83, 2.91]}, "guest_off_its_site_Å": 0.64, "largest_move_of_a_host_atom_Å": 0.36, "the_cell's_moment_μB": 1, "moment_on_the_guest_μB": 0.14, "highest_filled_orbital": {"eV": 0.76, "percent_on_the_guest": 9}, "lowest_empty_orbital": {"eV": 1.62, "percent_on_the_guest": 0}}}}}, "structure": {"host": {"relaxed_in": "r²SCAN+rVV10", "relaxed_by": "our DFT code", "cell": {"a": 3.305, "c": 13.093}, "sites": [["Mo", "2c", "1/3", "2/3", 0.25], ["Se", "4f", "1/3", "2/3", 0.6234]], "starting_structure": "a calculated one from the Materials Project"}, "defect_in_r²SCAN+rVV10": {"supercell_vectors_Å": [[9.916, 0.0, 0.0], [4.958, 8.588, 0.0], [0.0, 0.0, 13.093]], "the_16_nearest_atoms_from_the_guest_by_charge_Å": {"+2, not settled": [["Se", 0.0, 1.8, 1.68], ["Se", 0.0, 1.8, -1.68], ["Se", -1.57, -1.17, 1.59], ["Se", -1.57, -1.16, -1.59], ["Se", 1.57, -1.17, -1.58], ["Se", 1.57, -1.17, 1.59], ["Mo", 1.64, 2.69, 0.0], ["Mo", -1.65, 2.7, 0.0], ["Mo", 3.3, -0.21, 0.0], ["Mo", -3.3, -0.21, 0.0], ["Mo", -1.64, -3.17, -0.01], ["Mo", 1.64, -3.18, 0.0], ["Se", -3.28, 1.69, 1.66], ["Se", -3.28, 1.69, -1.66], ["Se", 3.3, 1.69, 1.66], ["Se", 3.3, 1.69, -1.66]], "+1, not settled": [["Se", 0.0, 1.75, -1.7], ["Se", -0.01, 1.76, 1.7], ["Se", -1.53, -1.26, 1.56], ["Se", -1.53, -1.25, -1.56], ["Se", 1.53, -1.26, -1.56], ["Se", 1.53, -1.26, 1.56], ["Mo", 1.62, 2.62, 0.0], ["Mo", -1.64, 2.63, 0.0], ["Mo", 3.28, -0.31, 0.0], ["Mo", -3.31, -0.3, 0.0], ["Mo", -1.63, -3.29, 0.0], ["Mo", 1.61, -3.3, 0.0], ["Se", 3.27, 1.6, -1.65], ["Se", 3.28, 1.6, 1.65], ["Se", -3.28, 1.6, 1.65], ["Se", -3.28, 1.6, -1.65]], "0": [["Se", -0.01, 1.76, 1.71], ["Se", -0.01, 1.76, -1.71], ["Se", 1.54, -1.23, -1.55], ["Se", -1.55, -1.23, -1.55], ["Se", -1.55, -1.23, 1.55], ["Se", 1.54, -1.23, 1.55], ["Mo", 1.63, 2.62, 0.0], ["Mo", -1.65, 2.64, 0.0], ["Mo", 3.34, -0.32, 0.0], ["Mo", -3.36, -0.31, 0.0], ["Mo", -1.63, -3.27, 0.0], ["Mo", 1.61, -3.28, 0.0], ["Se", 3.28, 1.6, 1.64], ["Se", 3.28, 1.6, -1.65], ["Se", -3.28, 1.61, 1.64], ["Se", -3.28, 1.6, -1.65]], "-1": [["Se", 1.67, -0.6, -1.61], ["Se", 1.48, -0.51, 1.84], ["Se", -1.92, -0.4, -1.45], ["Se", -1.75, -0.24, 1.74], ["Se", -0.29, 2.25, -1.17], ["Mo", 1.55, -2.38, 0.17], ["Mo", -1.89, -2.3, 0.21], ["Mo", 3.08, 0.44, 0.2], ["Se", -0.29, 2.63, 2.1], ["Se", -0.22, -3.31, -1.42], ["Mo", -3.6, 0.6, 0.23], ["Mo", 1.36, 3.39, 0.32], ["Se", -0.2, -3.25, 1.84], ["Mo", -1.97, 3.41, 0.34], ["Se", 3.0, 2.42, -1.38], ["Se", 3.03, 2.38, 1.89]], "-2": [["Se", 1.74, -0.51, -1.58], ["Se", -1.88, -0.36, -1.47], ["Se", 1.57, -0.4, 1.83], ["Se", -1.71, -0.21, 1.75], ["Se", -0.16, 2.28, -1.14], ["Mo", 1.64, -2.3, 0.18], ["Mo", -1.83, -2.25, 0.21], ["Mo", 3.22, 0.53, 0.21], ["Se", -0.17, 2.66, 2.09], ["Se", -0.13, -3.23, -1.41], ["Mo", -3.54, 0.65, 0.23], ["Se", -0.12, -3.18, 1.84], ["Mo", 1.49, 3.5, 0.32], ["Mo", -1.86, 3.48, 0.34], ["Se", 3.11, 2.49, -1.38], ["Se", 3.15, 2.46, 1.89]]}}}, "notes": {"on all the methods": ["Charges from +3 to −3 were calculated, in a supercell of 54 atoms whose images lie 9.9 Å apart. There, at one mean-value k-point, away from Γ, VASP relaxed 107 defect structures with PBEsol, and then, with r²SCAN+rVV10, the best at each charge that the defect held. A relaxation stops, often at its first step in the second functional, once it is predicted to gain under 4 meV more in the first or 8 meV in the second (16 after its first step), and that gain is counted. One that runs out of steps may have up to 50 meV left. The size correction (after Kumagai and Oba) uses a static permittivity of 6.8 to 16.4 by axis. That correction takes the crystal as uniform, and served for the search's comparisons of sites, structures and spins in PBEsol and r²SCAN+rVV10, and for relaxation energies. For the formation energies and levels it was then replaced, in each functional and supercell, by a like correction for a Gaussian charge in a stack of dielectric slabs, one for each layer, with 0.6 Å of vacuum between them and the same overall permittivities. That includes a dipole across the nearest gap between layers, whose size was matched to the far atoms' potentials. None of the tests against measurements used the slabs. Of the structures in PBEsol, 64 began from random distortions, at charges of +2, +1, 0, −1, −2 and −3. Where PBEsol left other forms near the best there, the lowest few were relaxed in r²SCAN+rVV10 too. Last, seven in PBEsol began from the best structure of a nearby charge. That stage found no clearly lower state that is counted. Since the first supercell's size can decide between close structures, four more of them, at charges of +1, 0 and −1, were relaxed in r²SCAN+rVV10 in a larger one too. No clearly lower state came of that.", "Only the nearest neighbours are listed, so longer bonds may be left out.", "Every value leaves out spin–orbit coupling, which in r²SCAN+rVV10 hardly changes the host's gap.", "The host was relaxed with its symmetry kept. On a coarser k-mesh that both codes took, VASP's gap with the supercell's PAW files differs from our DFT code's in HSE06 by −0.001 eV (−0.1%), and in DD-RSH-CAM by +0.014 eV (+1.0%).", "DD-RSH-CAM's share of exact exchange comes from the electronic permittivity in r²SCAN, and wasn't made self-consistent. Fitted to the screening in the random-phase approximation on r²SCAN's bands, its inverse range is 1.35 Å⁻¹.", "The search can still miss a lower structure. In 91 settled defects of a random sample, twelve further random starting structures at each charge that they held lowered the least energy at some Fermi level by over 0.1 eV in 11, in r²SCAN's first supercell. The median of those falls was 0.4 eV (17% of the gap), and the largest 1.9 eV. Counting unstable charges too, 27 of 424 states fell by over 0.1 eV. This record's values include no such further random structures.", "To scale any error here, 0.1 eV is 7.2% of this crystal's gap in HSE06. The tests and other runs of ours that the methods' notes cite mostly used earlier builds of the programs."], "on r²SCAN+rVV10": ["Aligned by the mean electrostatic potential, HSE06's valence-band top lies 0.24 eV below r²SCAN+rVV10's, and its conduction-band bottom 0.18 eV above r²SCAN+rVV10's, whose gap is 0.98 eV with the supercell's settings. Unless it is said below, a deep level stays put while those edges move, so its depth changes by that edge's shift.", "With r²SCAN+rVV10, VASP also relaxed the states that are stable or nearly so in a larger supercell, of 114 atoms whose images lie 14.4 Å apart, and corrected them likewise. That changed their energies by +0.17 eV at +2, +0.23 eV at +1, +0.14 eV at 0, +0.14 eV at −1, +0.04 eV at −2 and −0.06 eV at −3. In that cell they and the perfect crystal were last relaxed with four k-points in place of one, which by itself changed their energies by up to 0.05 eV. The results include those changes, while the structures and the relaxation that follows a capture are the first cell's. Any other charge takes the change of the nearest one that was repeated. Counting from the valence-band top, the first cell alone gave (+2/+1) at 0.08 eV; (+1/0) at 0.64 eV; (0/−1) at 0.97 eV; (−1/−2) at 1.30 eV. Not all of that is settled. A still larger cell might move (−1/−2) and the formation energy by up to as much again, either way.", "At a charge of −1, it has 5 Se at 2.40 to 2.55 Å and 1 Mo at 2.84 Å, where Mo had 6 Se at 2.53 Å (of which 1 Se is now 3.37 Å away), and lies 0.6 Å off the site. At a charge of −2, with one unpaired electron and 45% of the atoms' spin on one Mo, it has 5 Se at 2.41 to 2.55 Å and 2 Mo at 2.83 to 2.91 Å, where Mo had 6 Se at 2.53 Å (of which 1 Se is now 3.39 Å away), and lies 0.6 Å off the site. At a charge of 0, with one unpaired electron and 68% of the atoms' spin on two Mo and one Rh, it has 6 Se at 2.45 to 2.51 Å, where Mo had 6 Se at 2.53 Å, and lies 0.3 Å off the site. At a charge of +1, it has 6 Se at 2.44 to 2.53 Å, where Mo had 6 Se at 2.53 Å, and lies 0.3 Å off the site. At a charge of +2, with one unpaired electron and 64% of the atoms' spin on two Mo, it has 6 Se at 2.46 to 2.52 Å, where Mo had 6 Se at 2.53 Å.", "At a charge of +1 the defect can capture an electron from the conduction-band bottom, which frees 0.84 eV. The atoms then move, by 1.2 amu^½ Å in mass-weighted distance, and give 0.07 eV to phonons, so the emission peaks at 0.78 eV. They relax too little within the cell for the phonons' energy to be told from noise, but by a classical estimate the band is 0.14 eV wide at half its height at 300 K. As it came, that energy is 24 meV, for a Huang–Rhys factor of 2.8, which is only for information. The two states' parabolas cross 2.2 eV up, which is the classical barrier to capture without light. Any error in HSE06's gap passes into these energies. This isn't the light of a transition within Rh's own d or f shells, which wasn't calculated. With so little relaxation the barrier can't be told from noise either. In our tests of an earlier version of this method in GaN, emission peaks were 0.15 to 0.9 eV too low, or 4 to 26% of its gap.", "Each layer's mean position in its plane was held, since in a supercell one defect can make whole layers slide, as it couldn't in a large crystal. Where Rh has a partly filled d or f shell, its levels are less sure, since r²SCAN misplaces such a shell. The spin isn't settled, since in the first supercell, with two unpaired electrons the charge of +1 lies only about 0.12 eV higher than with none. That near the conduction-band bottom, and at so high a charge, (−1/−2) may not lie in the gap at all, given the error of the correction for the cell's size. No sure result came of the search for a distortion that traps a hole at a charge of −3, so a lower state at a charge of −2 may have been missed.", "At a charge of +2 the last hole lies on the host, is repelled by the defect, and is bound by less than the valence-band top moves from r²SCAN to HSE06, so that charge isn't counted. Whether a charge more positive than +1 is stable isn't known, since that turns on an energy that this method can't give.", "These numbers aren't settled, and are only for information. With the Fermi level at the valence-band top, the formation energy came out at 2.51 eV at a charge of +3, 1.63 eV at +2 and 6.06 eV at −3. Counted from the valence-band top, the runs put the level (+2/+1) at 0.14 eV.", "The charge −1 is stable by only 0.11 eV, which is within this method's error, so it may not be stable at all.", "The chemical potentials rest on energies at 0 K in r²SCAN+rVV10, by our DFT code, of the elements, the host and any competing phases, each relaxed within its symmetry and searched for lower magnetic states in small cells. Those phases were picked from lists of known and predicted crystals by earlier calculations and learned potentials' estimates, so one may have been missed. Unmeasured cells that seem to be only the host with a little of the guest weren't counted.", "The formation energy depends only on the difference between the two chemical potentials, and other pairs may give the same."], "on HSE06": ["Our DFT code then relaxed the perfect cell and ten of the defect's structures in HSE06, on the same lattice but without dispersion forces. The perfect cell's atoms moved by up to 0.02 Å, which gained 0.16 eV, and the defect's structures were given the same moves beforehand. The valence-band top and the gap of 1.41 eV are HSE06's by our DFT code for the crystal's own cell, whose atoms were relaxed likewise, but on a k-mesh and with its symmetry kept. That widened the gap by 0.02 eV.", "A charge of +2 isn't counted, since in r²SCAN the last carrier at +2 lies on the host, and is repelled by the defect.", "At each structure's end our DFT code searched for a lower electronic state, with the net spin free. The atoms were held in that search, so it can miss a state that is lower only once they have moved. At a charge of +3 it found a state 0.20 eV lower, with a net moment of 0.0 μB, which isn't counted, since a carrier is in a band or a wide orbital there, which gains too much by exchange with itself in so small a cell. At a charge of −1 the state that counts is that search's, with opposed moments and no net spin, and lies 0.21 eV below the state with two unpaired electrons from which the search began, which is part of its gain on relaxing. At a charge of −3 the state that counts is that search's, with opposed moments and no net spin, and lies 0.09 eV below the state with no net spin from which the search began, which is part of its gain on relaxing.", "With r²SCAN+rVV10, VASP also relaxed the states that are stable or nearly so in a larger supercell, of 114 atoms whose images lie 14.4 Å apart, and corrected them likewise. That changed their energies by +0.17 eV at +2, +0.23 eV at +1, +0.14 eV at 0, +0.14 eV at −1, +0.04 eV at −2 and −0.06 eV at −3. In that cell they and the perfect crystal were last relaxed with four k-points in place of one, which by itself changed their energies by up to 0.05 eV. HSE06 wasn't run in that cell, and its energies at those charges are given the same changes. A still larger cell might move a level by up to as much again, either way. Any other charge takes the change of the nearest one that was repeated.", "As the Fermi level rises through the gap, the defect's charge seems to go from +2 to +1, then 0, then −1, then −2. (+2/+1) isn't settled, and came out 0.05 eV above the valence-band top and 1.36 eV below the conduction-band bottom. (+1/0) lies 0.47 eV above the valence-band top and 0.94 eV below the conduction-band bottom. (0/−1) lies 0.86 eV above the valence-band top and 0.56 eV below the conduction-band bottom. (−1/−2) lies 1.20 eV above the valence-band top and 0.21 eV below the conduction-band bottom.", "Counting from the valence-band top, the study from r²SCAN+rVV10's energies, in HSE06's gap of 1.39 eV on r²SCAN's structure, has (+2/+1) at 0.14 eV; (+1/0) at 0.55 eV; (0/−1) at 0.98 eV; (−1/−2) at 1.20 eV. Not all of that study's levels are settled.", "At a charge of −1, it has 6 Se at 2.45 to 2.52 Å, where Mo had 6 Se at 2.51 Å, and lies 0.3 Å off the site. At a charge of 0, with one unpaired electron and 71% of the atoms' spin on four Mo, it has 6 Se at 2.44 to 2.49 Å, where Mo had 6 Se at 2.51 Å, and lies 0.3 Å off the site. At a charge of −2, with one unpaired electron and 72% of the atoms' spin on three Mo, it has 5 Se at 2.38 to 2.55 Å and 2 Mo at 2.83 to 2.91 Å, where Mo had 6 Se at 2.51 Å (of which 1 Se is now 3.40 Å away), and lies 0.6 Å off the site. At a charge of +1, it has 6 Se at 2.43 to 2.51 Å, where Mo had 6 Se at 2.51 Å, and lies 0.3 Å off the site. At a charge of +2, with one unpaired electron and 65% of the atoms' spin on two Mo, it has 6 Se at 2.45 to 2.51 Å, where Mo had 6 Se at 2.51 Å.", "The defect's own relaxation in HSE06 gained 0.01 eV at +3, 0.01 eV at +2, 0.01 eV at +1, 0.01 eV at 0, 0.23 eV at −1, 0.01 eV at −2 and 0.10 eV at −3.", "At a charge of −1 the defect can capture a hole from the valence-band top, which frees 0.86 eV. The atoms then move, by 4.1 amu^½ Å in mass-weighted distance, and give 0.10 eV to phonons, so the emission peaks at 0.76 eV. By the forces that set off that motion, the phonons' mean energy is 21 meV, and so the Huang–Rhys factor is 4.5. That makes the band 0.11 eV wide at half its height in the cold, and 0.17 eV at 300 K. The two states' parabolas cross 1.5 eV up, which is the classical barrier to capture without light. Any error in HSE06's gap passes into these energies. Stiff modes rule the phonons' mean energy, so the Huang–Rhys factor is a lower bound. This isn't the light of a transition within Rh's own d or f shells, which wasn't calculated. This hybrid's light, as it's calculated here, wasn't checked against measurement.", "Each layer's mean position in its plane was held, since in a supercell one defect can make whole layers slide, as it couldn't in a large crystal. Where Rh has a partly filled d or f shell, its levels are less sure, since its starting structures and spins come from semilocal functionals, and a hybrid too can misplace such a shell. That near the valence-band top, and at so high a charge, (+2/+1) may not lie in the gap at all, given the error of the correction for the cell's size. That near the conduction-band bottom, and at so high a charge, (−1/−2) may not lie in the gap at all, given the error of the correction for the cell's size. No sure result came of the search for a distortion that traps a hole at a charge of −3, so a lower state at a charge of −2 may have been missed."], "on DD-RSH-CAM": ["Our DFT code then relaxed the perfect cell and ten of the defect's structures in DD-RSH-CAM, on the same lattice but without dispersion forces. The perfect cell's atoms moved by up to 0.02 Å, which gained 0.14 eV, and the defect's structures were given the same moves beforehand. The valence-band top and the gap of 1.38 eV are DD-RSH-CAM's by our DFT code for the crystal's own cell, whose atoms were relaxed likewise, but on a k-mesh and with its symmetry kept. That widened the gap by 0.02 eV. DD-RSH-CAM's share of exact exchange falls from 100% at short range to 8% at long range, which is the inverse of the crystal's electronic permittivity, and is half way between at 0.4 Å. Where a band edge is made of d levels whose shell isn't full, DD-RSH-CAM's gap can be far too wide: by 1 to 3 eV in the monoxides from MnO to NiO (Liu et al., 2020, J. Phys.: Condens. Matter 32, 015502). In our tests it is 0.7 eV too wide in TiO₂, whose shell is empty, and in LiCoO₂, whose cobalt has no moment, it is 6.5 eV where HSE06 gives 4.2.", "A charge of +2 isn't counted, since in r²SCAN the last carrier at +2 lies on the host, and is repelled by the defect.", "At each structure's end our DFT code searched for a lower electronic state, with the net spin free. The atoms were held in that search, so it can miss a state that is lower only once they have moved. At a charge of +3 it found a state 0.17 eV lower, with a net moment of 0.0 μB, which isn't counted, since a carrier is in a band or a wide orbital there, which gains too much by exchange with itself in so small a cell. At a charge of −1 the state that counts is that search's, with opposed moments and no net spin, and lies 0.20 eV below the state with two unpaired electrons from which the search began, which is part of its gain on relaxing. At a charge of −3 the state that counts is that search's, with opposed moments and no net spin, and lies 0.13 eV below the state with no net spin from which the search began, which is part of its gain on relaxing.", "With r²SCAN+rVV10, VASP also relaxed the states that are stable or nearly so in a larger supercell, of 114 atoms whose images lie 14.4 Å apart, and corrected them likewise. That changed their energies by +0.17 eV at +2, +0.23 eV at +1, +0.14 eV at 0, +0.14 eV at −1, +0.04 eV at −2 and −0.06 eV at −3. In that cell they and the perfect crystal were last relaxed with four k-points in place of one, which by itself changed their energies by up to 0.05 eV. DD-RSH-CAM wasn't run in that cell, and its energies at those charges are given the same changes. A still larger cell might move a level by up to as much again, either way. Any other charge takes the change of the nearest one that was repeated.", "As the Fermi level rises through the gap, the defect's charge seems to go from +2 to +1, then 0, then −1, then −2. (+2/+1) isn't settled, and came out 0.06 eV above the valence-band top and 1.32 eV below the conduction-band bottom. (+1/0) lies 0.41 eV above the valence-band top and 0.97 eV below the conduction-band bottom. (0/−1) lies 0.81 eV above the valence-band top and 0.57 eV below the conduction-band bottom. (−1/−2) lies 1.19 eV above the valence-band top and 0.19 eV below the conduction-band bottom.", "Counting from the valence-band top, the study from r²SCAN+rVV10's energies, in HSE06's gap of 1.4 eV, has (+2/+1) at 0.14 eV; (+1/0) at 0.55 eV; (0/−1) at 0.98 eV; (−1/−2) at 1.20 eV. That puts (+2/+1) 1.25 eV, (+1/0) 0.84 eV, (0/−1) 0.41 eV and (−1/−2) 0.19 eV below HSE06's conduction-band bottom. Not all of that study's levels are settled.", "At a charge of −1, it has 6 Se at 2.44 to 2.52 Å, where Mo had 6 Se at 2.51 Å, and lies 0.3 Å off the site. At a charge of 0, with one unpaired electron and 66% of the atoms' spin on three Mo, it has 6 Se at 2.44 to 2.49 Å, where Mo had 6 Se at 2.51 Å, and lies 0.3 Å off the site. At a charge of −2, with one unpaired electron and 75% of the atoms' spin on three Mo, it has 5 Se at 2.39 to 2.54 Å and 1 Mo at 2.83 Å, where Mo had 6 Se at 2.51 Å (of which 1 Se is now 3.39 Å away), and lies 0.6 Å off the site. At a charge of +1, it has 6 Se at 2.43 to 2.51 Å, where Mo had 6 Se at 2.51 Å, and lies 0.3 Å off the site. At a charge of +2, with one unpaired electron and 64% of the atoms' spin on two Mo, it has 6 Se at 2.45 to 2.51 Å, where Mo had 6 Se at 2.51 Å.", "The defect's own relaxation in DD-RSH-CAM gained 0.00 eV at +3, 0.01 eV at +2, 0.01 eV at +1, 0.02 eV at 0, 0.22 eV at −1, 0.02 eV at −2 and 0.14 eV at −3.", "At a charge of −1 the defect can capture a hole from the valence-band top, which frees 0.81 eV. The atoms then move, by 4.7 amu^½ Å in mass-weighted distance, and give 0.12 eV to phonons, so the emission peaks at 0.70 eV. By the forces that set off that motion, the phonons' mean energy is 16 meV, and so the Huang–Rhys factor is 7.2. That makes the band 0.10 eV wide at half its height in the cold, and 0.19 eV at 300 K. The two states' parabolas cross 1.0 eV up, which is the classical barrier to capture without light. Any error in DD-RSH-CAM's gap passes into these energies. Stiff modes rule the phonons' mean energy, so the Huang–Rhys factor is a lower bound. This isn't the light of a transition within Rh's own d or f shells, which wasn't calculated. This hybrid's light, as it's calculated here, wasn't checked against measurement.", "Each layer's mean position in its plane was held, since in a supercell one defect can make whole layers slide, as it couldn't in a large crystal. Where Rh has a partly filled d or f shell, its levels are less sure, since its starting structures and spins come from semilocal functionals, and a hybrid too can misplace such a shell. That near the valence-band top, and at so high a charge, (+2/+1) may not lie in the gap at all, given the error of the correction for the cell's size. That near the conduction-band bottom, and at so high a charge, (−1/−2) may not lie in the gap at all, given the error of the correction for the cell's size. No sure result came of the search for a distortion that traps a hole at a charge of −3, so a lower state at a charge of −2 may have been missed."]}, "run_times": ["HSE06 single point, with a search for lower states, in our DFT code, 2 runs (54 atoms): 883 to 1,041 s each on 8 vCPUs (Intel Xeon).", "HSE06 relaxation, with a search for lower states, in our DFT code, 12 runs (54 atoms): 753 to 7,557 s each on 8 vCPUs (AMD EPYC, Intel Xeon).", "HSE06 band edges of the host in our DFT code, 2 runs (6 atoms): 7 to 11 s each on 16 vCPUs (Intel Xeon).", "HSE06 relaxation of the host's own cell in our DFT code (6 atoms): 10 s on 8 vCPUs (AMD EPYC).", "DD-RSH-CAM single point, with a search for lower states, in our DFT code, 2 runs (54 atoms): 1,826 to 2,012 s each on 8 vCPUs (Intel Xeon).", "DD-RSH-CAM relaxation, with a search for lower states, in our DFT code, 12 runs (54 atoms): 791 to 7,184 s each on 8 vCPUs (AMD EPYC, Intel Xeon).", "DD-RSH-CAM band edges of the host in our DFT code, 2 runs (6 atoms): 12 to 14 s each on 16 vCPUs (Intel Xeon).", "DD-RSH-CAM relaxation of the host's own cell in our DFT code (6 atoms): 13 s on 8 vCPUs (AMD EPYC).", "HSE06 single point of a reference in our DFT code, 2 runs (1 atoms): 16 to 25 s each on 8 vCPUs (AMD EPYC).", "r²SCAN+rVV10 single point, with a search for lower states, in our DFT code, 6 runs (54 atoms): 124 to 244 s each on 8 vCPUs (AMD EPYC, Intel Xeon).", "r²SCAN+rVV10 single point of a reference in our DFT code, 2 runs (1 atoms): 3 to 4 s each on 8 vCPUs (AMD EPYC).", "G₀W₀ of the host in our DFT code (6 atoms): 16 s on 16 vCPUs (AMD EPYC).", "G₀W₀ of a doped supercell in our DFT code, 2 runs (54 atoms): 73 to 170 s each on 16 vCPUs (AMD EPYC, Intel Xeon)."]}